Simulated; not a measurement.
{"formula": "Cs2VH4F10", "space_group": "P2_1/c", "property": "magnetic ground state among collinear orders", "method": {"name": "r²SCAN+U (U = 1 eV on V)", "program": "dft", "known_error": "On oxides and halides with a U in our tests, it told rightly whether a magnet has a net moment or is an antiferromagnet in 158 of 184, missed measured ordered moments by 0.3 μB on average, and gave an order to 10 of 11 that really have none. Its competing phases and elements may have used any of our builds. Put on one zero, their energies agreed within 0.13 meV per atom in nine of ten, but about one magnetic run in fifty ended in another state."}, "notes": ["The moments are spins alone, and a site's is that within a sphere whose radius is about 0.4 of its atom's shortest bond.", "This is the lowest state found from nine collinear starts.", "In our tests on five chlorides and bromides, the gap in r²SCAN with a U was up to 1.5 eV too narrow. We have tested no fluoride, whose gap may be several eV too narrow.", "A U can give moments to a compound with one d electron that really has none, as it does the metal SrVO₃, and VO₂, whose ions really pair."], "caution": "Some of these results are doubtful; see the notes after them.", "values": {"magnetic_order": "ferromagnetic", "kind_of_order_is_decided_in_this_method": false, "net_moment_μB_per_formula_unit": 1.0, "magnetisation_T": 0.046, "site_moments_μB": {"V": 0.77}}, "structure": {"cell": {"a": 7.626, "b": 7.054, "c": 10.404, "beta": 116.34}, "sites": [["Cs", "4e", 0.3618, 0.2188, 0.8336], ["V", "2a", 0, 0, 0], ["H", "4e", 0.1765, 0.5989, 1.0017], ["H", "4e", 0.2221, 0.7049, 0.7695], ["F", "4e", 0.0252, 0.7497, 0.4485], ["F", "4e", 0.051, 0.5809, 0.6861], ["F", "4e", 0.257, 0.0365, 0.0599], ["F", "4e", 0.2811, 0.5073, 0.0362], ["F", "4e", 0.3422, 0.7253, 0.3202]], "relaxed_in": "r²SCAN+U (U = 1 eV on V)", "starting_structure": "a guess, made by putting other elements into another crystal's structure, and relaxing or resizing it with learned potentials"}, "ground_state": {"method": "r²SCAN+U", "program": "dft", "energy_above_hull_meV_per_atom": 0}, "notes_on_the_results": {"notes": ["The lowest orders that were compared lie within 1 meV per magnetic atom of each other, so in this method the crystal would order only below about 10 K, if at all, unless other pairs of spins couple more strongly.", "The magnetic order is undecided, since the lowest states are too close to rank with confidence. One of them has opposed spins and no net moment, and the values are for another.", "The electrons with a U may settle in several states, and this is the lowest that a search found in this cell."]}}